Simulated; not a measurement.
{"formula": "C3H3N3S3", "space_group": "P-1", "property": "orbital make-up of the electronic states", "method": {"name": "r²SCAN+rVV10, with Löwdin's projections of the states", "program": "our DFT code", "known_error": "In our tests on 61 crystals, our DFT code and VASP agreed within 0.05 eV on a centre and 1 point on a share nine times in ten, but another choice of orbitals often changes a share by 10 to 60% of itself, and typically moves a centre by 0.1 eV, or by 0.3 for an early metal's d and 0.7 for a metal's p."}, "notes": ["Our DFT code projects the states on free atoms' orbitals, made orthogonal by Löwdin's method, and our own script averages over energy, so counts and shares are approximate.", "A shell's centre is the mean energy of the middle 80% of its filled states, over all its element's atoms, and its marks are the means around their 10% and 90% points. Its count includes its share of the bonds, so a formally empty shell has one too.", "Energies are from the valence-band top, and states are counted down to −12 eV. A shell may have gaps between its marks, so its centre is a mean and needn't be a level. Weight in a distant band can pull a mark far out, and the centre too.", "The shares of the highest filled and the lowest empty state are means over any states that are degenerate with them. Those within 0.3 eV can differ, since a flatter band nearby can outweigh that state.", "The rest of the states lies in shells that aren't named, such as most elements' outer s, or in no orbital, as between the atoms.", "The remaining notes are on the crystal's structure and ground state.", "In a crystal of molecules, the gap in r²SCAN+rVV10 was typically 35 to 45% narrower than by G₀W₀ in our tests."], "caution": "Some of these results are doubtful; see the notes after them.", "values": {"filled_shells": {"C 2p": {"electrons_per_atom": 2.1, "centre_eV": -7.21, "lower_mark_eV": -11.5, "upper_mark_eV": -3.4}, "H 1s": {"electrons_per_atom": 0.5, "centre_eV": -8.9, "lower_mark_eV": -11.5, "upper_mark_eV": -5.6}, "N 2p": {"electrons_per_atom": 3.6, "centre_eV": -7.35, "lower_mark_eV": -11.4, "upper_mark_eV": -1.8}, "S 3p": {"electrons_per_atom": 4.3, "centre_eV": -1.88, "lower_mark_eV": -5.4, "upper_mark_eV": -0.3}}, "shares_within_0.3_eV_of_the_valence_band_top_percent": {"S 3p": 89, "N 2p": 4, "C 2p": 2, "the rest": 4}, "shares_within_0.3_eV_of_the_conduction_band_bottom_percent": {"C 2p": 48, "S 3p": 28, "N 2p": 17, "the rest": 7}, "shares_of_the_highest_filled_state_percent": {"S 3p": 90, "N 2p": 6, "C 2p": 1, "H 1s": 1, "the rest": 2}, "shares_of_the_lowest_empty_state_percent": {"C 2p": 48, "S 3p": 25, "N 2p": 19, "the rest": 8}}, "structure": {"cell": {"a": 5.62, "b": 7.059, "c": 8.828, "alpha": 106.13, "beta": 91.36, "gamma": 107.83}, "sites": [["C", "2i", 0.0734, 0.2877, 0.4559], ["C", "2i", 0.0691, 0.2866, 0.1811], ["C", "2i", 0.3086, 0.9025, 0.7269], ["H", "2i", 0.2689, 0.8827, 0.9535], ["H", "2i", 0.261, 0.8832, 0.4903], ["H", "2i", 0.3681, 0.4397, 0.3552], ["N", "2i", 0.1794, 0.8348, 0.8404], ["N", "2i", 0.1744, 0.8337, 0.5797], ["N", "2i", 0.1808, 0.3499, 0.3346], ["S", "2i", 0.2278, 0.3507, 0.6346], ["S", "2i", 0.2234, 0.3493, 0.0377], ["S", "2i", 0.3962, 0.9383, 0.2355]], "relaxed_in": "r²SCAN+rVV10", "starting_structure": "a measured one from the Crystallography Open Database"}, "ground_state": {"method": "r²SCAN+rVV10", "program": "our DFT code", "energy_above_hull_meV_per_atom": 100, "magnetic_order": "none"}, "notes_on_the_results": {"notes": ["What a shell has below the lowest energy that is counted, as in the 2s bands of N, O and F, is left out, so its count can be short. That limit may run through a band here, so the marks and centres of C 2p, H 1s and N 2p may depend on it.", "The remaining notes are on the crystal's structure and ground state.", "Learned potentials relaxed some other structures of this formula and put them higher, and DFT didn't calculate them, so one may still be lower."]}, "run_times": {"this_property": ["Our DFT code, r²SCAN+rVV10 single point with density of states (24 atoms, 60 k-points, 693-point k-mesh for the density of states): 46 s on 16 vCPUs (AMD EPYC)."]}}